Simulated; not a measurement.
{"formula": "Ca5SnBr12", "space_group": "C2/m", "property": "band gap", "method": {"name": "HSE06, without phonons or spin–orbit coupling, but for the values that name the coupling", "program": "dft"}, "notes": ["Whether the gap is direct is left open, since the calculated cell is nearly 3 copies of a smaller one, whose bands it folds together.", "The change that spin–orbit coupling makes to the gap is from HSE06 made self-consistent with it."], "structure": {"cell": {"a": 7.356, "b": 12.742, "c": 12.708, "beta": 101.12}, "sites": [["Ca", "2a", 0, 0, 0], ["Ca", "4g", 0, 0.3335, 0], ["Ca", "4h", 0, 0.1667, 0.5], ["Sn", "2d", 0, 0.5, 0.5], ["Br", "4i", 0.1996, 0, 0.6272], ["Br", "4i", 0.3749, 0, 0.1246], ["Br", "8j", 0.1254, 0.1666, 0.8762], ["Br", "8j", 0.2138, 0.3286, 0.6273]], "relaxed_in": "r²SCAN+rVV10", "starting_structure": "a calculated one from the Alexandria database"}, "values": {"band_gap_eV": 4.15, "gap_type": null, "least_direct_gap_eV": null, "band_gap_with_spin_orbit_eV": 4.08}, "ground_state": {"method": "r²SCAN+rVV10", "program": "dft", "energy_above_hull_meV_per_atom": 7, "band_gap_eV": 3.64, "band_gap_with_spin_orbit_eV": 3.57, "magnetic_order": "none"}, "notes_on_the_results": {"on_the_method": {"known_error": "In our tests on ten ionic halides to which it gave 4 to 6 eV, HSE06 was 1.1 to 2.6 eV narrower than the measured band gap."}}, "run_times": {"this_property": ["HSE06 single point with band energies, 2 runs (18 atoms, 12 k-points): 32 s (bands at 3 k-points) and 32 s (bands at 2 k-points) on 16 vCPUs (Intel Xeon).", "HSE06+SOC single point with band energies (18 atoms, 12 k-points, bands at 2 k-points): 2.7 min on 32 vCPUs (Intel Xeon).", "Together these used 1.7 vCPU-hours."]}}